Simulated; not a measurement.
{"material": "amorphous SiO₂/largely crystalline HfO₂ with an oxide layer of Be, at 10.9×10¹⁴ cations/cm²", "family": "thinner and thicker dipole layers between amorphous silica and largely crystalline hafnia", "design": {"dopant": "Be", "codopant": null, "share": 50, "cations": 12}, "added_cations_1e14_per_cm2": {"Be": 10.88}, "method": "Learned potentials made this structure. NEP89 quenched the two films, and PET-MAD relaxed them, and then, with every mass set to 25 u, melted the middle of the stack at 5000 K, held it at 3200 K for 4.5 ps, cooled it to 1400 K in 9 ps and then to 100 K, and relaxed it. r²SCAN at 500 eV (PAW, Γ point, dipole correction) then relaxed it for up to 12 steps, towards 0.12 eV/Å. Atoms tagged 0 stayed where the potentials put them, and those tagged 2 moved as one body. The undoped stacks' and crystalline oxides' values were calculated beforehand in the DFT code, with the same PAW files. A threshold shift is the vacuum step of a blank, which is the same stack with a layer of HfO₂, less this stack's. The blank's layer has as many cations as this one. What HSE06 adds to the blank is taken from a blank with eight. No cell was tested for whether bonds still join the silica to the hafnia.", "check_against_measurements": "At this dose the method failed its check. With La, Al and Y, mean shifts from the blank were 0.37 V off, where predicting no shift gives 0.29, though the three came out in the measured order. From the stack with no layer, which wasn't the check's zero, they were 0.20 V off. The measured values were interpolated or scaled from other doses, and the other elements and quantities are unchecked at this one. No measured shift was compared for Be.", "limits": "There is no silicon channel, gate metal or fixed charge, and the layer was put at the interface by hand. The potentials have no explicit long-range electrostatics. PET-MAD's energies favour large dipoles more than r²SCAN's do, so it probably exaggerates differences between layers. The slab's free faces can set its gap. The melt's height is fixed by an assumed volume for each oxide, which the added thickness mostly repeats.", "note": "This is one small glass. Its step scatters from glass to glass by 0.6 to 1.2 V, depending on the layer, so only the mean of many is a prediction. A state's shares are as the DFT code divides it among the atoms, and another division would give other shares.", "zero_of_the_shifts": "The blank only adds HfO₂ to HfO₂, which should shift nothing, yet its vacuum step lies 0.41 ± 0.05 V from that of the stack with no layer, for an unknown cause. So the zero of these shifts is unsure by about that much, and those from the blank were mostly more negative than the measured ones. This layer's mean shift is negative from the blank and positive from the stack with no layer, so the calculation doesn't show which way it moves a threshold.", "threshold_shift_of_all_cells_V": {"mean": -0.054, "standard_error": 0.084, "cells": 128, "mean_from_the_stack_with_no_layer": 0.356}, "r2SCAN": {"vacuum_step_hafnia_less_silica_eV": -0.499, "slab_gap_eV": 4.2, "highest_filled_state_shares": {"O": 0.95, "Si": 0.0, "Hf": 0.04, "Be": 0.02}, "lowest_empty_state_shares": {"O": 0.6, "Si": 0.37, "Hf": 0.02, "Be": 0.01}, "threshold_shift_V": -1.05, "largest_force_left_eV_per_angstrom": 0.088, "dopants": {"Be": {"effective_coordination_number": 3.41, "oxygen_bond_angstrom": 1.596, "share_of_its_oxygens_on_Si": 0.39, "share_of_its_oxygens_on_Hf": 0.68}}, "Si_O_Si_bridges": 39, "oxygens_on_one_Si": 17, "O_O_bonds": 0}, "structure_from_the_learned_potentials": {"cell_angstrom": [10.5, 10.5, 28.0], "elements": "O Si O Si O O O Si O O Si Si O O Si Si O Si O Si O O O O O O Si O O Si Si O Si O O O O O O O O O Si O Si Si Si Si O O O O O O O O Si Si O O O O Si Si O O Si O O O O Si O O Hf O Hf O O O O O O O Hf Hf O Hf O O O O O O O O O O O Hf O Hf O O O Hf Hf O Hf O Hf O O O O Hf O O O O O Hf Hf Hf O Hf O Hf O O O O O Hf Hf O Hf Hf Hf O Hf O Hf O Be Be O O O O O O Be Be Be O Be O O O Be Be O O Be Be Be Be", "tags": "100110101110011100010110001110011100100000011001011110001000101100111110121121111111111222122111222222212111222122212121222111112221211222211122111111111111111111111111", "positions_angstrom": [[5.908, 9.568, 13.007], [8.084, 5.656, 6.618], [2.458, 1.23, 7.814], [0.041, 9.584, 14.468], [4.162, 6.38, 10.012], [4.621, 7.228, 5.523], [2.355, 2.713, 9.896], [8.967, 0.831, 7.202], [4.018, 7.931, 12.235], [5.902, 8.192, 10.389], [2.822, 3.106, 11.398], [7.81, 8.662, 6.819], [7.625, 8.585, 8.452], [8.343, 6.534, 10.736], [4.981, 7.167, 11.176], [6.677, 9.3, 9.59], [8.011, 5.58, 8.246], [2.859, 3.557, 5.785], [8.404, 7.239, 6.291], [1.627, 5.901, 12.117], [5.014, 1.647, 7.26], [3.184, 0.822, 16.313], [9.707, 2.587, 12.141], [6.356, 9.006, 6.187], [0.539, 3.223, 7.982], [4.599, 8.04, 7.986], [5.95, 3.103, 11.002], [9.49, 4.322, 10.139], [8.339, 8.686, 12.406], [5.016, 5.669, 5.937], [3.93, 6.607, 8.412], [7.351, 10.264, 10.749], [1.245, 7.327, 9.325], [5.998, 4.584, 13.98], [9.648, 1.973, 6.253], [4.716, 5.544, 7.515], [0.631, 0.508, 10.854], [10.43, 6.488, 8.97], [6.643, 5.344, 5.853], [5.637, 10.237, 8.776], [2.336, 6.854, 8.17], [2.965, 3.714, 7.396], [6.07, 1.26, 8.407], [0.03, 5.399, 12.306], [4.696, 8.631, 13.564], [10.417, 3.417, 6.464], [4.815, 8.59, 6.457], [2.879, 9.844, 15.715], [9.85, 0.458, 8.496], [2.112, 6.148, 13.624], [1.128, 5.87, 16.587], [0.846, 3.492, 14.704], [1.551, 7.066, 10.925], [3.967, 4.629, 5.19], [7.546, 1.38, 7.76], [0.984, 8.976, 9.062], [7.351, 9.93, 12.375], [3.644, 0.997, 6.672], [3.87, 9.921, 6.242], [9.304, 4.615, 6.233], [1.884, 2.219, 12.421], [1.226, 3.705, 5.481], [9.044, 5.772, 9.486], [9.526, 4.146, 11.747], [8.76, 9.914, 6.414], [3.258, 1.998, 5.425], [0.38, 10.356, 9.509], [3.653, 9.591, 14.296], [5.998, 2.11, 9.734], [2.415, 4.666, 11.483], [10.328, 8.005, 13.991], [2.073, 2.758, 8.348], [8.566, 5.56, 18.818], [3.233, 9.147, 20.988], [2.256, 4.964, 15.278], [9.793, 7.302, 17.101], [1.48, 8.033, 21.274], [1.546, 7.774, 19.166], [1.523, 2.458, 19.153], [6.657, 5.175, 17.269], [6.63, 2.608, 16.975], [1.888, 5.153, 19.122], [4.951, 2.647, 19.005], [7.582, 6.756, 14.368], [3.192, 1.466, 18.252], [8.399, 4.071, 17.488], [6.93, 7.827, 16.863], [10.231, 0.12, 22.377], [8.48, 4.218, 22.803], [4.979, 4.217, 22.81], [3.315, 3.486, 14.139], [8.482, 1.412, 22.752], [1.483, 9.472, 22.801], [4.761, 0.13, 18.58], [1.294, 9.622, 15.483], [5.311, 7.438, 14.505], [10.23, 9.147, 20.988], [8.479, 9.469, 22.803], [4.98, 6.66, 22.753], [3.232, 5.367, 22.379], [10.228, 1.37, 20.792], [3.233, 0.116, 22.38], [1.478, 6.661, 22.746], [7.289, 0.114, 17.094], [1.477, 1.413, 22.749], [10.195, 1.668, 18.605], [0.168, 6.151, 18.7], [10.45, 4.025, 18.09], [6.731, 0.118, 22.379], [3.233, 3.898, 20.988], [8.479, 2.782, 21.277], [9.708, 10.356, 18.307], [6.727, 3.898, 20.989], [3.232, 1.37, 20.797], [4.981, 9.468, 22.806], [8.1, 1.141, 15.534], [6.725, 6.621, 20.797], [4.407, 2.962, 11.546], [6.728, 9.149, 20.987], [4.229, 5.065, 15.763], [10.23, 6.62, 20.793], [8.479, 8.033, 21.277], [6.729, 5.366, 22.381], [3.22, 8.871, 18.628], [8.365, 2.464, 19.068], [8.666, 8.927, 17.408], [8.156, 8.108, 19.163], [8.946, 6.983, 12.996], [1.483, 4.219, 22.803], [3.232, 6.621, 20.795], [4.984, 1.411, 22.755], [9.205, 9.904, 15.457], [8.482, 6.658, 22.747], [4.925, 4.111, 17.424], [6.633, 6.725, 18.629], [10.232, 3.896, 20.988], [4.981, 8.03, 21.278], [1.482, 2.782, 21.275], [10.232, 5.367, 22.376], [5.011, 7.964, 19.203], [6.433, 1.234, 18.582], [2.888, 3.445, 17.316], [4.98, 2.78, 21.279], [6.729, 1.372, 20.795], [3.283, 5.599, 19.56], [1.597, 3.86, 18.286], [6.427, 4.513, 10.462], [0.183, 0.276, 13.413], [3.37, 8.662, 16.714], [4.66, 5.43, 18.848], [6.034, 6.368, 12.124], [7.908, 0.612, 13.356], [7.224, 3.815, 13.451], [9.797, 3.498, 15.153], [8.294, 2.06, 12.854], [6.914, 2.67, 12.256], [4.62, 4.216, 14.465], [8.203, 4.816, 12.514], [2.028, 10.45, 18.641], [9.29, 4.878, 15.797], [0.504, 1.274, 12.255], [7.137, 5.54, 11.304], [8.337, 2.879, 14.334], [9.458, 2.209, 16.542], [1.984, 2.794, 13.877], [6.621, 7.42, 15.435], [6.134, 6.155, 13.728], [10.163, 6.138, 16.151]]}, "structure_after_r2SCAN": {"cell_angstrom": [10.5, 10.5, 28.0], "elements": "O Si O Si O O O Si O O Si Si O O Si Si O Si O Si O O O O O O Si O O Si Si O Si O O O O O O O O O Si O Si Si Si Si O O O O O O O O Si Si O O O O Si Si O O Si O O O O Si O O Hf O Hf O O O O O O O Hf Hf O Hf O O O O O O O O O O O Hf O Hf O O O Hf Hf O Hf O Hf O O O O Hf O O O O O Hf Hf Hf O Hf O Hf O O O O O Hf Hf O Hf Hf Hf O Hf O Hf O Be Be O O O O O O Be Be Be O Be O O O Be Be O O Be Be Be Be", "tags": "100110101110011100010110001110011100100000011001011110001000101100111110121121111111111222122111222222212111222122212121222111112221211222211122111111111111111111111111", "positions_angstrom": [[5.853, 9.637, 12.885], [8.084, 5.656, 6.618], [2.458, 1.23, 7.814], [0.022, 9.622, 14.349], [4.172, 6.364, 9.996], [4.621, 7.228, 5.523], [2.389, 2.737, 9.881], [8.967, 0.831, 7.202], [4.002, 7.929, 12.174], [5.91, 8.188, 10.356], [2.843, 3.134, 11.386], [7.81, 8.662, 6.819], [7.625, 8.585, 8.452], [8.355, 6.559, 10.714], [4.988, 7.169, 11.142], [6.682, 9.304, 9.576], [8.011, 5.58, 8.246], [2.859, 3.557, 5.785], [8.404, 7.239, 6.291], [1.638, 5.91, 12.112], [5.014, 1.647, 7.26], [3.159, 0.917, 16.132], [9.724, 2.597, 12.08], [6.356, 9.006, 6.187], [0.539, 3.223, 7.982], [4.599, 8.04, 7.986], [5.957, 3.135, 10.96], [9.486, 4.329, 10.103], [8.275, 8.694, 12.38], [5.016, 5.669, 5.937], [3.93, 6.607, 8.412], [7.377, 10.287, 10.696], [1.246, 7.329, 9.325], [6.022, 4.609, 13.9], [9.648, 1.973, 6.253], [4.716, 5.544, 7.515], [0.701, 0.579, 10.787], [10.43, 6.488, 8.97], [6.643, 5.344, 5.853], [5.637, 10.237, 8.776], [2.336, 6.854, 8.17], [2.965, 3.714, 7.396], [6.07, 1.26, 8.407], [0.042, 5.397, 12.266], [4.674, 8.678, 13.472], [10.417, 3.417, 6.464], [4.815, 8.59, 6.457], [2.856, 9.923, 15.569], [9.85, 0.458, 8.496], [2.115, 6.129, 13.617], [1.134, 5.922, 16.497], [0.891, 3.438, 14.668], [1.552, 7.078, 10.919], [3.967, 4.629, 5.19], [7.546, 1.38, 7.76], [0.984, 8.976, 9.062], [7.327, 9.961, 12.317], [3.644, 0.997, 6.672], [3.87, 9.921, 6.242], [9.304, 4.615, 6.233], [1.907, 2.233, 12.389], [1.226, 3.705, 5.481], [9.046, 5.781, 9.473], [9.544, 4.159, 11.708], [8.76, 9.914, 6.414], [3.258, 1.998, 5.425], [0.406, 10.37, 9.485], [3.615, 9.66, 14.149], [5.978, 2.124, 9.712], [2.425, 4.69, 11.447], [10.337, 8.045, 13.866], [2.073, 2.758, 8.348], [8.584, 5.63, 18.668], [3.252, 9.227, 20.824], [2.284, 4.904, 15.29], [9.789, 7.361, 16.917], [1.5, 8.113, 21.109], [1.57, 7.852, 18.992], [1.559, 2.544, 18.992], [6.677, 5.253, 17.129], [6.655, 2.661, 16.808], [1.884, 5.219, 19.005], [4.965, 2.74, 18.838], [7.584, 6.779, 14.303], [3.204, 1.554, 18.076], [8.42, 4.144, 17.349], [6.941, 7.922, 16.738], [10.25, 0.2, 22.212], [8.499, 4.298, 22.638], [4.998, 4.297, 22.645], [3.365, 3.482, 14.076], [8.502, 1.492, 22.587], [1.502, 9.552, 22.636], [4.76, 0.228, 18.412], [1.272, 9.691, 15.366], [5.327, 7.515, 14.418], [10.249, 9.228, 20.823], [8.498, 9.55, 22.638], [4.999, 6.74, 22.588], [3.251, 5.447, 22.214], [10.247, 1.45, 20.627], [3.252, 0.197, 22.215], [1.497, 6.742, 22.581], [7.292, 0.165, 16.987], [1.496, 1.493, 22.584], [10.221, 1.743, 18.456], [0.182, 6.239, 18.541], [10.452, 4.07, 17.955], [6.75, 0.198, 22.214], [3.252, 3.978, 20.823], [8.498, 2.862, 21.112], [9.72, 10.443, 18.149], [6.746, 3.979, 20.824], [3.252, 1.451, 20.632], [5.0, 9.548, 22.641], [8.078, 1.2, 15.438], [6.744, 6.701, 20.632], [4.427, 3.007, 11.525], [6.747, 9.229, 20.822], [4.272, 5.155, 15.632], [10.249, 6.7, 20.628], [8.498, 8.113, 21.112], [6.748, 5.447, 22.216], [3.239, 8.962, 18.476], [8.371, 2.531, 18.906], [8.694, 8.995, 17.263], [8.2, 8.176, 19.013], [8.943, 7.0, 12.923], [1.502, 4.3, 22.638], [3.251, 6.701, 20.63], [5.003, 1.491, 22.59], [9.19, 9.947, 15.332], [8.501, 6.739, 22.582], [4.965, 4.208, 17.278], [6.654, 6.812, 18.479], [10.251, 3.976, 20.823], [5.0, 8.111, 21.113], [1.501, 2.862, 21.11], [10.251, 5.448, 22.211], [5.034, 8.053, 19.038], [6.45, 1.317, 18.439], [2.866, 3.577, 17.133], [4.999, 2.86, 21.115], [6.748, 1.453, 20.63], [3.282, 5.685, 19.402], [1.586, 3.939, 18.158], [6.439, 4.539, 10.411], [0.144, 0.304, 13.291], [3.381, 8.759, 16.564], [4.655, 5.518, 18.685], [6.049, 6.383, 12.082], [7.88, 0.641, 13.295], [7.247, 3.837, 13.386], [9.853, 3.475, 15.106], [8.308, 2.078, 12.787], [6.941, 2.693, 12.187], [4.636, 4.265, 14.362], [8.214, 4.837, 12.458], [2.046, 10.547, 18.468], [9.337, 4.91, 15.654], [0.519, 1.322, 12.184], [7.148, 5.549, 11.27], [8.347, 2.91, 14.238], [9.488, 2.256, 16.39], [2.038, 2.771, 13.848], [6.629, 7.483, 15.332], [6.154, 6.185, 13.671], [10.191, 6.18, 16.002]]}, "run_times": ["melt and quench of 2 cells with the learned potential PET-MAD, 64 runs (168 atoms): 2,757 to 4,748 s each on 4 vCPUs (AMD EPYC, Intel Xeon).", "r²SCAN relaxation, 128 runs (168 atoms): 110 to 756 s each on 16 vCPUs (AMD EPYC, Intel Xeon).", "HSE06 single point, 4 runs (168 atoms): 396 to 638 s each on 16 vCPUs (AMD EPYC, Intel Xeon)."]}